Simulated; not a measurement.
{"formula": "CsTaMoO6", "space_group": "Imma", "property": "band gap", "method": {"name": "HSE06, without phonons or spin–orbit coupling, but for the values that name the coupling", "program": "dft", "known_error": "In our tests on 25 oxides of early transition metals to which it gave 2 to 4 eV, HSE06 missed the measured gap, mostly an edge of absorption, by 0.4 eV on average, and was usually too wide."}, "notes": ["HSE06's band edges were sought on its k-mesh, at points where the ground state's bands lie at or near their edges, and where its own levels pointed to a narrower gap. So a place that symmetry doesn't fix is usually taken from those bands, and is only rough.", "The change that spin–orbit coupling makes to the gap is from HSE06 made self-consistent with it.", "Coordinates of k are in the reciprocal axes of the conventional cell."], "structure": {"cell": {"a": 7.305, "b": 7.373, "c": 10.393}, "sites": [["Cs", "4e", 0, 0.25, 0.6268], ["Ta", "4a", 0, 0, 0], ["Mo", "4c", 0.25, 0.25, 0.25], ["O", "4e", 0, 0.25, 0.3066], ["O", "4e", 0, 0.25, 0.9362], ["O", "16j", 0.1891, 0.069, 0.1276]], "relaxed_in": "r²SCAN", "starting_structure": "a calculated one from the Alexandria database"}, "values": {"band_gap_eV": 3.46, "gap_type": "indirect", "valence_top_at": "near k = (0, 0.7, 0)", "conduction_bottom_at": "Γ", "least_direct_gap_eV": 3.51, "least_direct_gap_at": "zone-boundary point k = (0, 0, 1)", "band_gap_with_spin_orbit_eV": 3.45, "least_direct_gap_with_spin_orbit_eV": 3.5}, "ground_state": {"method": "r²SCAN", "program": "dft", "energy_above_hull_meV_per_atom": 0, "band_gap_eV": 2.56, "band_gap_with_spin_orbit_eV": 2.55, "magnetic_order": "none"}, "run_times": {"this_property": ["HSE06 single point with band energies, 2 runs (18 atoms): 18 s (16 k-points, bands at 1 k-point) and 40 s (45 k-points, bands at 7 k-points) on 16 vCPUs (Intel Xeon).", "HSE06+SOC single point with band energies (18 atoms, 16 k-points, bands at 1 k-point): 49 s on 16 vCPUs (AMD EPYC).", "Together these used 29 vCPU-minutes."]}}